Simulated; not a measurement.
{"formula": "Ba2ScGaTe5", "space_group": "Cmc2_1", "property": "spontaneous polarisation and its reversal", "method": {"name": "r²SCAN+rVV10, with a search for a non-polar structure from which the Berry phase could be followed, at 0 K", "program": "The DFT code, with our own scripts for that search"}, "notes": ["The reference was relaxed with its symmetry held, and is given with its own axes, origin and order of sites.", "The values leave out spin–orbit coupling.", "The remaining notes are on the crystal's structure and ground state.", "Without spin–orbit coupling, a narrow gap in r²SCAN+rVV10 of a compound of Sb, Te, Hg or Tl can be too wide as well as too narrow.", "With spin–orbit coupling a gap in r²SCAN+rVV10 is usually too narrow, so it needn't be nearer the real one than the gap without."], "caution": "Some of these results are doubtful; see the notes after them.", "values": {"spontaneous_polarisation_μC_per_cm2": null, "switching_barrier_upper_bound_meV_per_atom": null, "polar_well_depth_upper_bound_meV_per_atom": null, "ideal_switching_field_upper_bound_MV_per_cm": null, "reference_energy_above_the_crystal_meV_per_atom": 138, "reference_structure": {"space_group": "Cmcm", "cell": {"a": 4.512, "b": 20.814, "c": 13.232}, "sites": [["Ba", "8f", 0, 0.3884, 0.0519], ["Sc", "4c", 0, 0.7291, 0.25], ["Ga", "4c", 0, 0.113, 0.25], ["Te", "4a", 0, 0, 0], ["Te", "4c", 0, 0.5483, 0.25], ["Te", "4c", 0, 0.8592, 0.25], ["Te", "8f", 0, 0.206, 0.1042]]}}, "structure": {"cell": {"a": 4.4, "b": 20.014, "c": 14.002}, "sites": [["Ba", "4a", 0, 0.1224, 0], ["Ba", "4a", 0, 0.1295, 0.3685], ["Sc", "4a", 0, 0.2066, 0.6647], ["Ga", "4a", 0, 0.4386, 0.2582], ["Te", "4a", 0, 0.0502, 0.6483], ["Te", "4a", 0, 0.2954, 0.0284], ["Te", "4a", 0, 0.3099, 0.3121], ["Te", "4a", 0, 0.348, 0.6825], ["Te", "4a", 0, 0.5011, 0.4187]], "relaxed_in": "r²SCAN+rVV10", "starting_structure": "a calculated one from the Alexandria database"}, "ground_state": {"method": "r²SCAN+rVV10", "program": "dft", "energy_above_hull_meV_per_atom": 6, "magnetic_order": "none"}, "notes_on_the_results": {"notes": ["No polarisation or barrier is given. The reference is a non-polar structure halfway to the reversed crystal, but it has no gap, or one under 0.15 eV, in r²SCAN+rVV10 (whose gaps are usually too narrow). Routes that move the atoms far, as a large turn of a group does, or that shear the cell much, as sliding layers do, aren't tried.", "With no path to it, a reference this high says little of how firmly the crystal is polar, and no depth is given for the polar well."], "on_the_method": {"known_error": "In our tests on eight crystals a second program repeated the reference's energy within about 4 meV per atom, but those references all had sound paths to their crystals, and lay less than 200 meV per atom above them."}}, "run_times": {"this_property": ["r²SCAN+rVV10 relaxation, 2 runs (18 atoms): 60 s (81 k-points, 2 steps) and 5.7 min (40 k-points, 17 steps) on 16 vCPUs.", "r²SCAN+rVV10 single point (18 atoms, 144 k-points): 47 s on 16 vCPUs (Intel Xeon).", "Together these used 2.0 vCPU-hours."]}}